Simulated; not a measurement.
{"formula": "Sc2Ir2Ga3Ge", "space_group": "Cm", "property": "plasma frequency and Fermi velocity", "method": {"name": "r²SCAN", "program": "The DFT code and BoltzTraP2 26.3.1", "known_error": "In our tests on 28 metals, its plasma frequencies missed the measured ones by 13% in the median and were mostly too high, most of all in the magnets Fe and FeSn, at 1.7 and 2.6 times the measured."}, "notes": ["BoltzTraP2 interpolated the bands from 1101 irreducible k-points. The sums over the Fermi surface are at 300 K, without spin–orbit coupling. The plasma frequency is Drude's, unscreened. All electrons are taken to have one mean free path λ, which isn't calculated. Correlations that make electrons heavier are left out."], "structure": {"cell": {"a": 9.737, "b": 4.179, "c": 6.551, "beta": 90.42}, "sites": [["Sc", "2a", 0, 0, 0], ["Sc", "2a", 0.1665, 0, 0.5003], ["Ir", "2a", 0.2859, 0, 0.9987], ["Ir", "2a", 0.8794, 0, 0.5099], ["Ga", "2a", 0.4503, 0, 0.3003], ["Ga", "2a", 0.7105, 0, 0.8036], ["Ga", "2a", 0.7163, 0, 0.2051], ["Ge", "2a", 0.4491, 0, 0.7044]], "relaxed_in": "r²SCAN", "starting_structure": "a calculated one from the Open Quantum Materials Database"}, "values": {"plasma_frequency_eV": 4.28, "rms_fermi_velocity_1e5_m_per_s": 4.9, "resistivity_times_mean_free_path_1e-16_ohm_m2": 14.0, "lowest_plasma_frequency_eV": 3.54, "highest_plasma_frequency_eV": 5.13, "resistivity_times_mean_free_path_along_best_axis_1e-16_ohm_m2": 9.98, "resistivity_times_mean_free_path_along_worst_axis_1e-16_ohm_m2": 19.4}, "ground_state": {"method": "r²SCAN", "program": "dft", "energy_above_hull_meV_per_atom": 44, "magnetic_order": "none"}, "notes_on_the_results": {"notes": ["The plasma frequency is 5.13 eV along b, 4.02 at 4° from a and 3.54 at 4° from the normal to the ab plane, with a root mean square of 4.28. On their own k-mesh, these sums have 0.49 states per eV and atom at the Fermi level.", "The resistivity times λ is 9.98 × 10⁻¹⁶ Ω m² along b, 16.0 at 7° from a and 19.4 at 7° from the normal to the ab plane, with a harmonic mean of 14.0."]}, "run_times": {"this_property": ["r²SCAN single point with band energies, 5 runs (8 atoms, 320 k-points): from 13 s (bands at 396 k-points) to 34 s (bands at 1,101 k-points) on 16 vCPUs (AMD EPYC), summing to 1.7 min.", "BoltzTraP2, band interpolation and Boltzmann transport, 3 runs (8 atoms, 6 bands): from 4 s (164 irreducible k-points) to 7 s (1,101 irreducible k-points) on 4 vCPUs (AMD EPYC), summing to 16 s.", "Together these used 29 vCPU-minutes."]}}